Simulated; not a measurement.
{"material": "amorphous SrTiO₃", "defect": "Al in place of Ti", "method": "These results are calculated by density functional theory, in the hybrid HSE06 unless a key names another functional. The film is modelled by 6 periodic cells, with no surface, which were chosen from 8 for a low energy and a wide gap. First the learned potential PET-MAD-S 1.6 quenched them from the melt at about 60 K/ps, with springs to keep hot anions from pairing. r²SCAN then aged each by keeping whichever of over 100 local disturbances lowered it, and r²SCAN+rVV10 relaxed it to zero stress. Plain r²SCAN then relaxed its atoms once more. Each site is a random Ti atom of a cell. The film only relaxes about the defect, and isn't melted or annealed with it, so an impurity that was there during growth may be bonded otherwise. Our plane-wave PAW DFT code relaxed each charge at fixed volume and spin, first in r²SCAN (500 eV) from distorted starts and from the neighbouring charges' structures, and then in HSE06 (450 eV) from the best of those, at Γ. Spin–orbit coupling and zero-point motion are left out. Charged cells have Kumagai and Oba's correction, and vertical levels that of Gake et al., both in our own code, with the film's dielectric constants from perturbation theory in r²SCAN, at Γ in one to three of its cells.", "known_error": "In our tests, mostly on vacancies, H and main-group guests in oxides and nitrides, a site's thermodynamic level in HSE06 moved by 0.05 eV in VASP at the same structures (root mean square), by 0.2 in a cell four times as large, and by 0.2 with 60% more starts, which moved a mean of six sites by 0.1. Most hardly moved, and a few by 1 eV or more. Those starts moved HSE06's vertical levels by 0.4 eV, and formation energies in both HSE06 and r²SCAN by 0.2, apart from two sites in Si₃N₄. Where we compared them, HSE06's gaps of such cells lay from about 1.5 eV under measured ones (SiO₂ and AlN) to about 1 over (Nb₂O₅), so whether a level near an edge is in a real film's gap isn't settled.", "check_against_measurements": "In HSE06, eleven vertical levels in amorphous oxides were 0.9 eV from measured absorption, photoemission and detrapping energies (root mean square), which misses our bar of 0.6, though an absorption also has the attraction that these leave out. The error in a change was 1.2 eV, against 2.1 for predicting none. HSE06's thermodynamic levels in two silicate glasses failed against redox potentials in melts: under 80% of pairs were in order, and changes were worse than predicting none. A melt compensates each charge and these cells don't, and the errors follow the defect's charge, by about 1 eV for each unit.", "definitions": "A level is the Fermi level at which two relaxed charges are equal in energy, whatever barrier lies between them. A vertical level keeps the atoms of its first charge, and has no attraction between electron and hole. Each method's edges are its own highest filled and lowest empty levels of the same cell with nothing added. They can be tail states, and they and the film's own traps can lie on the miscoordinated atoms that a fast quench leaves. U is the level at which a charge gains an electron less that at which it loses one. It is given only at sites where every carrier is on or beside the defect, and the spin on the Al changes in both steps with no bond between anions made or broken, so its mean needn't be the difference of the mean levels. A carrier counts as spread if under about half of it lies in a sphere of 15 atoms' volume. So small a cell can't hold a shallow, hydrogen-like state. A state with no unpaired electron is spin-restricted. Each method has its own state of each charge, which is the lowest that it found, except that one with a spread carrier has to be 0.7 eV lower to count, and one with a carrier trapped elsewhere 0.5 eV. Charges that weren't tried can be lower, as the film itself can trap further carriers. A bond is any contact within 0.45 Å of the covalent radii's sum that no third atom bridges at over 80°. Formation energies have the Fermi level at the method's own valence edge, and exchange atoms with fcc Al and ω-Ti. They leave out what the glass itself gained, where undoing the defect shows a gain. If the Al held all the change, its formal valence would be the charge plus 4. An atom's spin or share is that in its Voronoi cell.", "charges_tried": ["0", "−1"], "site": "1 of 6", "place_angstrom": [6.5, 3.46, 2.02], "bonds_of_the_Ti_that_was_there_in_r2scan": "O at 1.87, O at 1.95, O at 1.95, O at 1.96, O at 2.04, O at 2.05 Å", "the_host_cells_atoms_by_number_of_bonds_in_r2scan": {"O": {"2": 1, "3": 10, "4": 48, "5": 4}, "Sr": {"5": 1, "6": 8, "7": 9, "8": 2, "9": 1}, "Ti": {"4": 3, "5": 17, "6": 1}}, "structure_before_relaxing_made_from_the_r2scan_host": {"lattice_angstrom": [[11.994, 0.197, -0.07], [0.201, 11.336, -0.005], [-0.07, -0.004, 11.372]], "positions_angstrom": {"O1": [6.09, 8.3, 1.31], "O2": [8.15, 10.13, 2.03], "O3": [11.66, 6.28, 7.57], "O4": [7.98, 3.08, 9.49], "O5": [3.28, 1.08, 1.84], "O6": [11.63, 4.36, 5.38], "O7": [2.01, 10.99, 9.02], "O8": [2.81, 3.85, 11.35], "O9": [4.29, 8.59, 3.77], "O10": [4.57, 6.21, 6.35], "O11": [7.09, 2.88, 3.78], "O12": [4.93, 10.62, 11.41], "O13": [2.31, 11.49, 6.18], "O14": [8.12, 6.04, 11.34], "O15": [1.12, 10.56, 0.79], "O16": [10.09, 4.33, 10.76], "O17": [11.24, 0.11, 7.97], "O18": [6.34, 3.1, 7.26], "O19": [0.9, 2.16, 8.48], "O20": [9.25, 8.57, 6.23], "O21": [9.56, 2.93, 4.23], "O22": [7.79, 4.93, 5.82], "O23": [4.37, 6.12, -0.12], "O24": [10.22, 0.07, 12.96], "O25": [8.97, 10.88, 7.54], "O26": [0.01, 1.77, 0.14], "O27": [7.5, 10.69, 4.61], "O28": [1.39, 10.62, 3.68], "O29": [10.06, -0.73, 5.0], "O30": [4.81, 1.34, 4.69], "O31": [5.45, 10.7, 2.8], "O32": [4.74, 3.23, 2.61], "O33": [8.25, 8.43, 8.92], "O34": [5.12, 7.76, 8.53], "O35": [9.58, 11.14, 10.25], "O36": [4.48, 2.45, 9.77], "O37": [12.39, 13.31, 2.86], "O38": [6.13, 3.93, 0.17], "O39": [0.68, 5.22, 2.01], "O40": [6.35, 1.45, 1.65], "O41": [8.4, 3.33, 1.28], "O42": [7.12, 8.16, 4.42], "O43": [5.22, 9.85, 6.03], "O44": [9.83, 8.31, 3.54], "O45": [2.27, 2.15, 4.55], "O46": [6.62, 10.97, 8.75], "O47": [-0.22, 1.33, 5.84], "O48": [4.57, 4.8, 8.81], "O49": [4.4, 1.14, 7.47], "O50": [8.0, 5.59, 8.46], "O51": [9.63, 3.23, 7.26], "O52": [2.21, 7.55, 1.83], "O53": [7.51, 9.99, 11.02], "O54": [2.61, 8.08, 7.53], "O55": [3.04, 5.38, 3.61], "O56": [10.24, 8.73, 0.45], "O57": [9.45, 5.47, 3.42], "O58": [0.33, 7.6, 9.86], "O59": [11.9, 8.99, 7.14], "O60": [0.78, 7.37, 4.32], "O61": [3.47, 3.27, 6.62], "O62": [6.75, 5.18, 2.92], "O63": [2.16, 5.92, 8.65], "Sr64": [9.96, 6.74, 9.65], "Sr65": [6.41, 1.33, 10.59], "Sr66": [4.73, 6.64, 2.34], "Sr67": [5.03, 4.28, 4.93], "Sr68": [2.3, 3.32, 2.38], "Sr69": [2.48, 8.97, 5.35], "Sr70": [6.99, 7.32, 6.85], "Sr71": [1.75, 6.1, 11.19], "Sr72": [6.67, 0.59, 6.54], "Sr73": [11.78, 9.18, 2.56], "Sr74": [-0.04, 9.91, 10.06], "Sr75": [8.47, 0.95, 3.17], "Sr76": [4.3, 10.08, 8.4], "Sr77": [3.23, 9.9, 1.84], "Sr78": [10.38, 2.11, 9.43], "Sr79": [2.38, 1.46, 10.65], "Sr80": [1.27, 4.2, 7.23], "Sr81": [10.74, 3.95, 1.96], "Sr82": [6.41, 7.42, 10.43], "Sr83": [8.27, 7.2, 2.15], "Sr84": [10.73, 6.7, 5.3], "Ti85": [4.41, 4.39, 10.7], "Ti86": [0.86, 7.32, 8.16], "Ti87": [8.32, 4.26, 11.03], "Ti88": [5.77, 9.5, 4.38], "Ti89": [11.96, 0.8, 1.38], "Ti90": [1.63, 6.36, 3.08], "Ti91": [0.91, 0.54, 7.72], "Ti92": [4.81, 1.26, 2.72], "Ti93": [3.47, 1.47, 5.9], "Ti94": [6.34, 10.05, 1.13], "Ti95": [9.3, 10.22, 0.55], "Ti96": [7.97, 4.0, 7.76], "Ti97": [8.2, 10.2, 9.12], "Ti98": [0.95, 0.9, 4.45], "Ti99": [10.62, 2.98, 5.68], "Ti100": [3.86, 6.63, 7.9], "Ti101": [8.18, 4.41, 4.14], "Ti102": [8.75, 9.27, 4.61], "Ti103": [10.47, 10.13, 6.71], "Ti104": [4.69, 3.03, 8.06], "Al105": [6.5, 3.46, 2.02]}}, "gap_in_hse06_ev": 4.8, "gap_in_r2scan_ev": 3.48, "levels": [{"charges": "0/−1", "above_valence_edge_in_hse06_ev": 1.25, "below_conduction_edge_in_hse06_ev": 3.54, "above_valence_edge_in_r2scan_ev": 0.59, "notes_on_hse06": ["Here the spin changes on the atoms beside the Al, and hardly on the Al itself."]}], "vertical_levels": [{"from_charge": "0", "to_charge": "−1", "above_valence_edge_in_hse06_ev": 2.95, "below_conduction_edge_in_hse06_ev": 1.85}, {"from_charge": "−1", "to_charge": "0", "above_valence_edge_in_hse06_ev": -0.04, "below_conduction_edge_in_hse06_ev": 4.84, "notes_on_hse06": ["Here it lies within the valence band."]}], "states_in_hse06": [{"charge": "0", "unpaired_electrons": 1, "carriers": "on or beside the defect", "lowest_of_the_charges_tried_at_fermi_levels": "below 1.25 eV", "formation_energy_in_r2scan_ev": 2.83, "bonds_of_the_added_Al": "O at 1.83, O at 1.86, O at 1.89, O at 1.96, O at 1.96, O at 2.05 Å", "atoms_with_most_spin": [{"atom": "O11", "spin": 0.68, "from_the_added_atom_angstrom": 2.0, "bonds": "Al at 2.05, Ti at 2.07, Sr at 2.51, Sr at 2.76 Å"}, {"atom": "O32", "spin": 0.27, "from_the_added_atom_angstrom": 1.9, "bonds": "Al at 1.86, Ti at 1.94, Sr at 2.51, Sr at 2.52 Å"}], "other_minima": [{"uncorrected_energy_over_this_in_hse06_ev": 0.62, "unpaired_electrons": 1, "carriers": "some trapped elsewhere in the film"}], "unpaired_electrons_tried_in_either_method": [1], "starts": {"HSE06": 3, "r²SCAN": 8}, "largest_force_ev_per_angstrom": 0.021, "relaxed_positions_of_atoms_that_moved_over_0.15_angstrom": {"O1": [6.24, 8.24, 1.08], "O6": [11.51, 4.31, 5.29], "O10": [4.47, 6.33, 6.37], "O11": [6.93, 2.81, 3.85], "O16": [10.18, 4.24, 10.91], "O21": [9.34, 2.91, 4.23], "O30": [4.73, 1.1, 4.69], "O31": [5.57, 10.67, 2.7], "O32": [4.92, 3.18, 2.83], "O33": [8.14, 8.5, 9.07], "O35": [9.75, 11.02, 10.21], "O43": [5.32, 9.73, 6.04], "O47": [-0.33, 1.34, 5.72], "O53": [7.57, 10.45, 11.06], "O59": [11.72, 8.89, 7.37], "Sr67": [5.04, 4.47, 4.97], "Sr68": [2.43, 3.34, 2.46], "Sr69": [2.65, 8.94, 5.38], "Sr70": [6.9, 7.45, 6.83], "Sr76": [4.39, 10.12, 8.58], "Sr81": [10.77, 3.98, 2.11], "Sr82": [6.35, 7.05, 10.33], "Ti87": [8.44, 4.23, 11.13]}}, {"charge": "−1", "unpaired_electrons": 0, "lowest_of_the_charges_tried_at_fermi_levels": "above 1.25 eV", "formation_energy_in_r2scan_ev": 3.42, "correction_included_in_hse06_ev": 0.2, "bonds_of_the_added_Al": "O at 1.88, O at 1.88, O at 1.91, O at 1.94, O at 1.97, O at 2.02 Å", "unpaired_electrons_tried_in_either_method": [0], "starts": {"HSE06": 1, "r²SCAN": 7}, "largest_force_ev_per_angstrom": 0.031}]}